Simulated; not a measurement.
{"series": "Ions by the loss of Me from MMe3(OPh), in the gas", "what_changes": "the central atom, M", "about": "These values are gathered from the members' own records, and the series may have further members that aren't given here. A pair of members is compared in the methods that have both. The methods disagree on it if two put it in opposite orders, each by more than any stated margin, and it's otherwise too close to tell if one is within that margin. Signs are counted likewise. A percentage is null where the mean size is within the margin. Agreement between methods doesn't show that they're right.", "quantities": [{"quantity": "the threshold at 0 K of dissociative attachment, with the electron on what is lost, in eV", "methods_and_checks": ["A threshold is the least energy that an electron has to bring for the parts at rest, with no barrier or resonance calculated, and a negative one means that the step gives out energy. Single points in PySCF, in a triple-zeta basis with diffuse functions (quadruple zeta for CCSD(T)), on ωB97X-D3(BJ) structures, with a shared spin–orbit shift and, unless the value is vertical, zero-point energy. A member may never have been made. Each ion has the lowest form that any start reached. Other isomers weren't searched for, and may lie lower. Thresholds of attachment aren't checked against measurements."], "members": [{"member": "e⁻ + SiMe3(OPh) → SiMe2(OPh) + CH3⁻", "ωB97M-V": 4.03, "PBE0-D3(BJ)": 3.9, "r²SCAN-D4": 3.79, "B2GP-PLYP-D3(BJ)": 3.95}, {"member": "e⁻ + GeMe3(OPh) → GeMe2(OPh) + CH3⁻", "ωB97M-V": 3.36, "PBE0-D3(BJ)": 3.38, "r²SCAN-D4": 3.24, "B2GP-PLYP-D3(BJ)": 3.42}, {"member": "e⁻ + SnMe3(OPh) → SnMe2(OPh) + CH3⁻", "ωB97M-V": 2.9, "PBE0-D3(BJ)": 2.91, "r²SCAN-D4": 2.76, "B2GP-PLYP-D3(BJ)": 2.92}], "agreement": {"margin": 0.05, "all methods": {"on_each_member's_sign": {"agree": 3, "disagree": 0}, "on_each_pair's_order": {"agree": 3, "disagree": 0}}, "PBE0-D3(BJ) against ωB97M-V": {"on_each_member's_sign": {"agree": 3, "disagree": 0}, "on_each_pair's_order": {"agree": 3, "disagree": 0}, "mean_difference": -0.0333, "mean_absolute_difference_as_percent_of_the_mean_size": 1.6, "mean_absolute_difference_in_changes_between_members_as_percent_of_their_mean_size": 13.3}, "r²SCAN-D4 against ωB97M-V": {"on_each_member's_sign": {"agree": 3, "disagree": 0}, "on_each_pair's_order": {"agree": 3, "disagree": 0}, "mean_difference": -0.167, "mean_absolute_difference_as_percent_of_the_mean_size": 4.9, "mean_absolute_difference_in_changes_between_members_as_percent_of_their_mean_size": 10.6}, "B2GP-PLYP-D3(BJ) against ωB97M-V": {"on_each_member's_sign": {"agree": 3, "disagree": 0}, "on_each_pair's_order": {"agree": 3, "disagree": 0}, "mean_difference": 0.0, "mean_absolute_difference_as_percent_of_the_mean_size": 1.6, "mean_absolute_difference_in_changes_between_members_as_percent_of_their_mean_size": 12.4}}}, {"quantity": "the threshold at 0 K of dissociative ionisation, in eV", "methods_and_checks": ["A threshold is the least energy that an electron has to bring for the parts at rest, with no barrier or resonance calculated, and a negative one means that the step gives out energy. Single points in PySCF, in a triple-zeta basis with diffuse functions (quadruple zeta for CCSD(T)), on ωB97X-D3(BJ) structures, with a shared spin–orbit shift and, unless the value is vertical, zero-point energy. A member may never have been made. Each ion has the lowest form that any start reached. Other isomers weren't searched for, and may lie lower. The check that follows covers only the members that are marked as within it. On 16 measured thresholds of dissociative ionisation (of halomethanes, three hydrides and three carbonyls), ωB97M-V is off by a mean of 0.25 eV (2.1%), which passes the limit of 3% that was set beforehand, as do its trends."], "members": [{"member": "e⁻ + SiMe3(OPh) → SiMe2(OPh)⁺ + CH3 + 2 e⁻", "ωB97M-V": 9.98, "PBE0-D3(BJ)": 9.94, "r²SCAN-D4": 9.81, "B2GP-PLYP-D3(BJ)": 9.9}, {"member": "e⁻ + GeMe3(OPh) → GeMe2(OPh)⁺ + CH3 + 2 e⁻", "ωB97M-V": 9.79, "PBE0-D3(BJ)": 9.72, "r²SCAN-D4": 9.59, "B2GP-PLYP-D3(BJ)": 9.73}, {"member": "e⁻ + SnMe3(OPh) → SnMe2(OPh)⁺ (rearranged) + CH3 + 2 e⁻", "note": "SnMe2(OPh)⁺ has 2 new Sn–C contacts at a bonding distance (2.32, 2.44 Å). So this value isn't comparable with an intact ion's.", "ωB97M-V": 9.47, "PBE0-D3(BJ)": 9.31, "r²SCAN-D4": 9.18, "B2GP-PLYP-D3(BJ)": 9.39}], "agreement": {"margin": 0.05, "all methods": {"on_each_member's_sign": {"agree": 3, "disagree": 0}, "on_each_pair's_order": {"agree": 3, "disagree": 0}}, "PBE0-D3(BJ) against ωB97M-V": {"on_each_member's_sign": {"agree": 3, "disagree": 0}, "on_each_pair's_order": {"agree": 3, "disagree": 0}, "mean_difference": -0.09, "mean_absolute_difference_as_percent_of_the_mean_size": 0.9, "mean_absolute_difference_in_changes_between_members_as_percent_of_their_mean_size": 23.5}, "r²SCAN-D4 against ωB97M-V": {"on_each_member's_sign": {"agree": 3, "disagree": 0}, "on_each_pair's_order": {"agree": 3, "disagree": 0}, "mean_difference": -0.22, "mean_absolute_difference_as_percent_of_the_mean_size": 2.3, "mean_absolute_difference_in_changes_between_members_as_percent_of_their_mean_size": 23.5}, "B2GP-PLYP-D3(BJ) against ωB97M-V": {"on_each_member's_sign": {"agree": 3, "disagree": 0}, "on_each_pair's_order": {"agree": 3, "disagree": 0}, "mean_difference": -0.0733, "mean_absolute_difference_as_percent_of_the_mean_size": 0.8, "mean_absolute_difference_in_changes_between_members_as_percent_of_their_mean_size": 3.9}}}, {"quantity": "the threshold at 0 K of dissociative attachment, with the electron on what remains, in eV", "methods_and_checks": ["A threshold is the least energy that an electron has to bring for the parts at rest, with no barrier or resonance calculated, and a negative one means that the step gives out energy. Single points in PySCF, in a triple-zeta basis with diffuse functions (quadruple zeta for CCSD(T)), on ωB97X-D3(BJ) structures, with a shared spin–orbit shift and, unless the value is vertical, zero-point energy. A member may never have been made. Each ion has the lowest form that any start reached. Other isomers weren't searched for, and may lie lower. Thresholds of attachment aren't checked against measurements."], "members": [{"member": "e⁻ + SiMe3(OPh) → SiMe2(OPh)⁻ + CH3", "ωB97M-V": 2.65, "PBE0-D3(BJ)": 2.59, "r²SCAN-D4": 2.45, "B2GP-PLYP-D3(BJ)": 2.63}, {"member": "e⁻ + GeMe3(OPh) → GeMe2(OPh)⁻ + CH3", "ωB97M-V": 1.4, "PBE0-D3(BJ)": 1.4, "r²SCAN-D4": 1.17, "B2GP-PLYP-D3(BJ)": 1.42}, {"member": "e⁻ + SnMe3(OPh) → SnMe2(OPh)⁻ + CH3", "ωB97M-V": 0.58, "PBE0-D3(BJ)": 0.55, "r²SCAN-D4": 0.32, "B2GP-PLYP-D3(BJ)": 0.5}], "agreement": {"margin": 0.05, "all methods": {"on_each_member's_sign": {"agree": 3, "disagree": 0}, "on_each_pair's_order": {"agree": 3, "disagree": 0}}, "PBE0-D3(BJ) against ωB97M-V": {"on_each_member's_sign": {"agree": 3, "disagree": 0}, "on_each_pair's_order": {"agree": 3, "disagree": 0}, "mean_difference": -0.03, "mean_absolute_difference_as_percent_of_the_mean_size": 1.9, "mean_absolute_difference_in_changes_between_members_as_percent_of_their_mean_size": 2.9}, "r²SCAN-D4 against ωB97M-V": {"on_each_member's_sign": {"agree": 3, "disagree": 0}, "on_each_pair's_order": {"agree": 3, "disagree": 0}, "mean_difference": -0.23, "mean_absolute_difference_as_percent_of_the_mean_size": 14.9, "mean_absolute_difference_in_changes_between_members_as_percent_of_their_mean_size": 2.9}, "B2GP-PLYP-D3(BJ) against ωB97M-V": {"on_each_member's_sign": {"agree": 3, "disagree": 0}, "on_each_pair's_order": {"agree": 3, "disagree": 0}, "mean_difference": -0.0267, "mean_absolute_difference_as_percent_of_the_mean_size": 2.6, "mean_absolute_difference_in_changes_between_members_as_percent_of_their_mean_size": 4.8}}}]}